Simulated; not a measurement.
{"formula": "TaPd3", "space_group": "I4/mmm", "property": "shifts of the vibrations at Γ with pressure", "method": {"name": "harmonic modes at Γ, from force constants by perturbation theory in r²SCAN, in cells with 2% less and more volume, with the shape and atoms relaxed", "program": "The DFT code, with our own scripts for the modes and their slopes", "known_error": "In our only test on a metal, Sb, the slope was nearly twice the measured one, while in 14 insulators without moments, half of 62 measured slopes, all under 10 cm⁻¹ per GPa, were met within 0.4."}, "notes": ["A Grüneisen parameter is −d ln ν/d ln V, and a slope is that times the frequency over the bulk modulus, both at zero pressure and 0 K.", "In our tests, two codes' Grüneisen parameters differed by up to 0.15 for lines above 170 cm⁻¹, and mostly by up to 0.4 for those from 90 to 150, and none under 90 was compared. For a line near 90 cm⁻¹ that pressure softens fast, they were −5.9 and −4.4.", "The k-points can move a metal's low modes far: in our tests a denser mesh raised one by half in one metal, and made a large imaginary one real in another.", "The values leave out spin–orbit coupling."], "caution": "Some of these results are doubtful; see the notes after them.", "structure": {"cell": {"a": 3.894, "c": 8.007}, "sites": [["Ta", "2a", 0, 0, 0], ["Pd", "2b", 0, 0, 0.5], ["Pd", "4d", 0, 0.5, 0.25]], "relaxed_in": "r²SCAN", "starting_structure": "a measured one from the Crystallography Open Database"}, "values": {"highest_mode_slope_cm-1_per_GPa": 2.0, "highest_mode_gruneisen_parameter": 2.12, "least_gruneisen_parameter_of_modes_from_50_cm-1": 2.12, "modes": [{"frequency_cm-1": 122, "symmetry": "A2u", "allowed_in": "infrared", "gruneisen_parameter": 3.1, "slope_cm-1_per_GPa": 1.6, "kinetic_energy_and_motion": "Ta 63%, Pd 37%"}, {"frequency_cm-1": 125, "symmetry": "Eu", "allowed_in": "infrared", "gruneisen_parameter": 3.5, "slope_cm-1_per_GPa": 1.9, "kinetic_energy_and_motion": "Ta 62%, Pd 38%"}, {"frequency_cm-1": 153, "symmetry": "B1g", "allowed_in": "Raman", "gruneisen_parameter": 2.5, "slope_cm-1_per_GPa": 1.7, "kinetic_energy_and_motion": "Pd 100%"}, {"frequency_cm-1": 156, "symmetry": "Eu", "allowed_in": "infrared", "gruneisen_parameter": 2.5, "slope_cm-1_per_GPa": 1.7, "kinetic_energy_and_motion": "Pd 99%"}, {"frequency_cm-1": 197, "symmetry": "A2u", "allowed_in": "infrared", "gruneisen_parameter": 2.51, "slope_cm-1_per_GPa": 2.1, "kinetic_energy_and_motion": "Pd 99%"}, {"frequency_cm-1": 216, "symmetry": "Eg", "allowed_in": "Raman", "gruneisen_parameter": 2.12, "slope_cm-1_per_GPa": 2.0, "kinetic_energy_and_motion": "Pd 100%"}], "bulk_modulus_GPa": 230, "percent_change_of_axes_for_1_percent_of_volume": {"a": 0.34, "c": 0.33}}, "ground_state": {"method": "r²SCAN", "program": "dft", "energy_above_hull_meV_per_atom": 0, "magnetic_order": "none"}, "notes_on_the_results": {"notes": ["If it's really a metal, free electrons largely hide the infrared lines.", "A separate calculation of its harmonic spectrum, by frozen waves, found no imaginary mode at its own wavevectors."]}, "run_times": {"this_property": ["r²SCAN relaxation in a fixed cell, 5 runs (4 atoms, 3,456 k-points, 1 step): 6 to 16 s each on 16 vCPUs, summing to 49 s.", "r²SCAN DFPT Γ-point phonons with their ground state, 3 runs (4 atoms, 3,456 k-points): 2.3 to 4.9 min each on 16 vCPUs (AMD EPYC), summing to 9.6 min.", "Together these used 2.8 vCPU-hours."]}}